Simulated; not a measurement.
{"formula": "ScSiSe3", "space_group": "R-3", "property": "point defect", "of": {"defect": "Sb on Se's site"}, "method": {"name": "r²SCAN+rVV10 supercell at one k-point, searched from several starting structures in PBEsol, corrected for its size, and set against HSE06's band edges", "program": "VASP 6.6.1, with our DFT code for the band edges and the permittivity, and pydefect 0.10.1 for the correction", "known_error": "Twenty-four acceptors' levels were 0.26 eV from measured ones on average, and mostly too deep; formation energies were 0.5 eV off for Schottky and Frenkel pairs, nearly all in halides, and a like calculation of neutral oxygen vacancies was 0.8 eV off."}, "notes": ["Charges from +3 to −1 were calculated, in a supercell of 50 atoms whose images lie 10.0 Å apart. There, at one mean-value k-point, away from Γ, VASP relaxed 17 defect structures with PBEsol, and then, with r²SCAN+rVV10, the best at each charge that the defect held. A relaxation stops, often at its first step in the second functional, once it is predicted to gain under 4 meV more in the first or 8 meV in the second, and that gain is counted. One that runs out of steps may have up to 50 meV left. The size correction (after Kumagai and Oba) uses a static permittivity of 5.7 to 14.7 by axis.", "The remaining notes are on the crystal's structure and ground state.", "The gap in r²SCAN+rVV10 is typically 20 to 30% too narrow, by our tests."], "caution": "Some of these results are doubtful; see the notes after them.", "structure": {"cell": {"a": 6.492, "c": 19.977}, "sites": [["Sc", "6c", 0, 0, 0.1664], ["Si", "6c", 0, 0, 0.4437], ["Se", "18f", -0.0004, 0.34, 0.5857]], "relaxed_in": "r²SCAN+rVV10", "starting_structure": "a guess, made by putting other elements into another crystal's structure, and relaxing or resizing it with learned potentials"}, "values": {"host_band_gap_eV": 2.03, "stable_charges": [3, 1, 0, -1], "further_charges_may_be_stable": true, "transition_levels": [{"charges": "+3/+1", "above_valence_band_eV": 0.34, "below_conduction_band_eV": 1.69}, {"charges": "+1/0", "above_valence_band_eV": 0.8, "below_conduction_band_eV": 1.23}, {"charges": "0/-1", "above_valence_band_eV": 1.3, "below_conduction_band_eV": 0.73}], "formation_energy_with_fermi_level_at_valence_band_top_eV": {"+3": 0.42, "+2": 0.81, "+1": 1.1, "0": 1.91, "-1": 3.21}, "formation_energy_with_fermi_level_in_mid_gap_eV": 1.91, "growth_for_these_energies": {"favours_the_defect": "most", "chemical_potentials_from_elements_at_0_K_eV": {"Sb": 0.0, "Se": -0.76}, "in_equilibrium_with": ["elemental Sb", "elemental Si", "solid Sc₂Se₃ from the Materials Project"]}, "unpaired_electrons": {"+3": 0, "+1": 2, "0": 1, "-1": 0}, "capture_of_a_carrier": {"charge_before": -1, "captures": "hole", "zero_phonon_line_eV": 1.3, "relaxation_energy_eV": 0.26, "mean_phonon_energy_meV": 30, "huang_rhys_factor": 8.4, "classical_barrier_to_nonradiative_capture_eV": 1.08, "emission_peak_if_radiative_eV": 1.05, "emission_width_at_300_K_eV": 0.29}}, "ground_state": {"method": "r²SCAN+rVV10", "program": "our DFT code", "energy_above_hull_meV_per_atom": 0, "magnetic_order": "none"}, "notes_on_the_results": {"notes": ["Aligned by the mean electrostatic potential, HSE06's valence-band top lies 0.28 eV below r²SCAN+rVV10's, and its conduction-band bottom 0.29 eV above r²SCAN+rVV10's, whose gap is 1.47 eV with the supercell's settings. Unless it is said below, a deep level stays put while those edges move, so its depth changes by that edge's shift.", "The level (+3/+1) takes more than one electron at once, but there the charge +2 lies 0.05 eV higher, so near that a negative U isn't shown.", "At a charge of −1, it has 1 Si at 2.48 Å and 2 Sc at 2.88 Å, where Se had 1 Si at 2.29 Å and 2 Sc at 2.74 Å, and lies 0.3 Å off the site. At a charge of 0, with one unpaired electron and 51% of the atoms' spin on one Sb, it has 1 Si at 2.54 Å and 2 Sc at 3.05 Å, where Se had 1 Si at 2.29 Å and 2 Sc at 2.74 Å, and lies 0.4 Å off the site. At a charge of +1, with two unpaired electrons and 50% of the atoms' spin on one Sb, it has 1 Si at 2.55 Å, where Se had 1 Si at 2.29 Å and 2 Sc at 2.74 Å (of which 2 Sc are now 3.18 Å away), and lies 0.4 Å off the site. At a charge of +3, it has 1 Si at 2.62 Å and 2 Se at 2.66 Å, where Se had 1 Si at 2.29 Å and 2 Sc at 2.74 Å (of which 2 Sc are now 3.98 to 4.29 Å away), and lies 1.4 Å off the site.", "At a charge of −1 the defect can capture a hole from the valence-band top, which frees 1.30 eV. The atoms then move, by 2.3 amu^½ Å in mass-weighted distance, and give 0.26 eV to phonons, so the emission peaks at 1.05 eV. Of that relaxation, 0.08 eV is the correction for the cell's size, mostly for the ions' polarisation beyond it. The motion and its forces are only those within the cell. By the forces that set off that motion, the phonons' mean energy is 30 meV, and so the Huang–Rhys factor is 8.4. That makes the band 0.21 eV wide at half its height in the cold, and 0.29 eV at 300 K. The two states' parabolas cross 1.1 eV up, which is the classical barrier to capture without light. Any error in HSE06's gap passes into these energies. Stiff modes rule the phonons' mean energy, so the Huang–Rhys factor is a lower bound. The hole is taken from its band's edge, though by this method it first traps itself in this crystal, by perhaps 0.15 eV, which would lower the zero-phonon line by as much. In our tests in GaN, this method's emission peaks were 0.15 to 0.9 eV too low.", "The size correction reaches 1.6 eV, so the energy at a charge of +3 is less sure. Each charge's spin was chosen at a k-point that splits degenerate levels, and in PBEsol unless another came close there, so a higher one may be the true one. Only the nearest neighbours are listed, so longer bonds may be left out."]}, "run_times": {"this_property": ["Our DFT code, r²SCAN single point, 2 runs (10 atoms): 7 s (50 k-points) and 13 s (196 k-points) on 4 vCPUs (AMD EPYC).", "Our DFT code, r²SCAN single point with band energies, 4 runs (10 atoms): from 7 s (98 k-points, bands at 4 k-points) to 16 s (50 k-points, bands at 65 k-points) on 4 vCPUs (AMD EPYC), summing to 48 s.", "Our DFT code, HSE06 single point with band energies (10 atoms, 81 k-points, bands at 3 k-points): 13 min on 16 vCPUs (AMD EPYC).", "Our DFT code, r²SCAN DFPT Γ-point phonons, permittivity and Born charges with their ground state (10 atoms, 81 k-points, further k-points of its own for the field's response): 57 s on 16 vCPUs (AMD EPYC).", "pydefect, finite-size charge corrections, 43 runs: 2 to 4 s each on 4 vCPUs, summing to 2.2 min.", "Its runs, timed or not, include those on the perfect crystal, and any on an element, but not those behind its hull of competing phases."]}}